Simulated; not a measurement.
{"formula": "CuIn2PuO8", "space_group": "P-1", "property": "electric field gradients and quadrupole couplings", "method": {"name": "r²SCAN+U (U = 3 eV on Cu)", "program": "dft", "known_error": "In our tests on 74 crystals, none a known magnet or with a U, 83 quadrupole couplings lay typically 10% from the measured ones, but small ones can be far off, and in four salts with nearly degenerate d orbitals Fe's Mössbauer splittings were mostly 1.6 to 3 times too large."}, "notes": ["The gradients are for atoms at rest. Vzz is the tensor's principal value of largest size. A coupling is the size of eQVzz/h, for the isotope's tabulated quadrupole moment Q (Stone, IAEA, INDC(NDS)-0833, 2021). A site's number counts its element's sites in the structure's order.", "Spin–orbit coupling is left out, which can move the gradients at and beside In and Pu. In our tests it moved some heavy elements' by next to nothing, and Bi's in Bi₂Se₃ by over half.", "The gradients are those of the magnetic state, whose order, uneven filling of the orbitals or slight distortion can give a site a gradient or an asymmetry that the structure's symmetry forbids. Where it makes a site's atoms differ, the largest is given. An NQR line leaves out the hyperfine field of that order, which would split it.", "The remaining notes are on the crystal's structure and ground state.", "A partly filled 5f shell has several states in r²SCAN, and a calculation can end in one that is up to 0.1 eV per atom above the lowest, with another gap and another ranking of the magnetic orders.", "r²SCAN puts the filled 5f levels of plutonium too high and the empty ones too low, so the real gap may be much wider than r²SCAN's, as it was by 1.5 to 2 eV in our tests of three dioxides.", "r²SCAN+U can choose the wrong magnetic order, or give one to a crystal that really has none."], "caution": "Some of these results are doubtful; see the notes after them.", "structure": {"cell": {"a": 4.812, "b": 4.846, "c": 6.618, "alpha": 84.51, "beta": 84.18, "gamma": 85.11}, "sites": [["Cu", "1a", 0, 0, 0], ["In", "2i", 0.4611, 0.4613, 0.769], ["Pu", "1b", 0, 0, 0.5], ["O", "2i", 0.1691, 0.1553, 0.7602], ["O", "2i", 0.2194, 0.1991, 0.3073], ["O", "2i", 0.2812, 0.7067, 0.0024], ["O", "2i", 0.2956, 0.6851, 0.501]], "relaxed_in": "r²SCAN+U (U = 3 eV on Cu)", "starting_structure": "a calculated one from the Alexandria database"}, "values": {"sites": {"Cu": {"Vzz_1e21_V_per_m2": -15.3, "asymmetry": 0.18, "Vzz_axis": "at 90° to its shortest bond (to O)", "isotope": "63Cu", "quadrupole_coupling_size_MHz": 81.3, "highest_NQR_line_MHz": 40.8}, "In": {"Vzz_1e21_V_per_m2": -7.3, "asymmetry": 0.95, "isotope": "115In", "quadrupole_coupling_size_MHz": 136, "highest_NQR_line_MHz": 20.9}, "Pu": {"Vzz_1e21_V_per_m2": null}, "O1": {"Vzz_1e21_V_per_m2": -10.7, "asymmetry": 0.65, "isotope": "17O", "quadrupole_coupling_size_MHz": 6.6, "highest_NQR_line_MHz": 1.85}, "O2": {"Vzz_1e21_V_per_m2": 5.97, "asymmetry": 0.52, "isotope": "17O", "quadrupole_coupling_size_MHz": 3.69, "highest_NQR_line_MHz": 1.06}, "O3": {"Vzz_1e21_V_per_m2": -13.1, "asymmetry": 0.93, "isotope": "17O", "quadrupole_coupling_size_MHz": 8.13, "highest_NQR_line_MHz": 2.18}, "O4": {"Vzz_1e21_V_per_m2": -5.7, "asymmetry": 0.48, "isotope": "17O", "quadrupole_coupling_size_MHz": 3.53, "highest_NQR_line_MHz": 1.02}}}, "ground_state": {"method": "r²SCAN+U", "program": "dft", "energy_above_hull_meV_per_atom": 104, "magnetic_order": "antiferromagnetic"}, "notes_on_the_results": {"notes": ["In 10²¹ V/m², Vzz comes out as +105 (asymmetry 0.01) at Pu. That isn't given as a value, since the f shell may be partly filled, and this calculation can't be relied on for which of its orbitals are filled.", "By Löwdin's projections, Cu's d orbitals hold 9.17 electrons, and dxy + dx²−y² − (dxz + dyz)/2 − dz² is −0.71, with z along the axis of Vzz. These counts move charge from anions to cations, so they compare only between sites with like neighbours, and to about 0.03 electron. A positive imbalance makes Vzz more positive, but uneven p orbitals, which aren't counted, often outweigh it.", "Where the asymmetry is near 1, Vzz's sign and axis say little.", "The remaining notes are on the crystal's structure and ground state.", "The ground state's moments on plutonium are the spins alone, without the orbital moments that spin–orbit coupling brings. The real moments on plutonium, and their order, may be quite different, or they may vanish."]}, "run_times": {"this_property": ["r²SCAN+U single point with electric field gradients (24 atoms, 128 k-points, spin-polarised): 87 s on 16 vCPUs (Intel Xeon).", "r²SCAN+U single point (24 atoms, 128 k-points, spin-polarised): 53 s on 16 vCPUs (AMD EPYC).", "Together these used 37 vCPU-minutes."]}}